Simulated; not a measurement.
{"formula": "MoS2", "space_group": "P6_3/mmc", "property": "point defect", "of": {"defect": "interstitial As"}, "method": {"name": "HSE06 supercell at one k-point, with the atoms relaxed from where r²SCAN+rVV10 left them after a search in PBEsol, and corrected for its size, with r²SCAN+rVV10's changes of energy in a larger supercell of 114 atoms", "program": "VASP 6.6.1, with our DFT code for the band gap and the permittivities, our DFT code for the step to the valence-band top and the gap's change on relaxing, and pydefect 0.10.1 for the correction", "known_error": "This sort of defect wasn't checked systematically, but donors' levels deeper than 0.1 eV were 0.3 eV from measured ones on average, and anion vacancies' 0.5 eV; those tests had no larger supercell and no relaxation in the hybrid. This method failed a later check on impurities of many sorts, though it would have passed without the cases in Ge. It missed 11 of 52 measured levels, and we allowed at most a fifth. With each missed one put at a band edge, it was off by 17% of the gap on average, and a guess of mid-gap by 24%. That leaves out 54 more, which it hadn't settled or hadn't been run for. Of the 33 in hosts other than Ge it missed 2, and was off by 9%, against that guess's 24%. Any check of this hybrid's levels against measurement, here or in the notes, used r²SCAN's step from the supercell's highest filled level to the valence-band top. None was repeated with the hybrid's own step, which is used here. That step is calculated in our DFT code, and is taken to be the same in VASP."}, "notes": ["Charges from +3 to −3 were calculated, in a supercell of 54 atoms whose images lie 9.5 Å apart. There, at one mean-value k-point, away from Γ, VASP relaxed 30 defect structures with PBEsol, and then, with r²SCAN+rVV10, the best at each charge that the defect held. A relaxation stops, often at its first step in the second functional, once it is predicted to gain under 4 meV more in the first or 8 meV in the second, and that gain is counted. One that runs out of steps may have up to 50 meV left. The size correction (after Kumagai and Oba) uses a static permittivity of 5.8 to 14.8 by axis.", "Each charge's spin was chosen at a k-point that splits degenerate levels, and in PBEsol unless another came close there, so a higher one may be the true one. Only its likeliest places were calculated, so a lower one may have been missed. Only the nearest neighbours are listed, so longer bonds may be left out."], "caution": "Some of these results are doubtful; see the notes after them.", "values": {"host_band_gap_eV": 1.33, "stable_charges": [2, 1, -1], "further_charges_may_be_stable": true, "transition_levels": [{"charges": "+2/+1", "above_valence_band_eV": 0.41, "below_conduction_band_eV": 0.92}, {"charges": "+1/-1", "above_valence_band_eV": 0.53, "below_conduction_band_eV": 0.8}]}, "structure": {"cell": {"a": 3.173, "c": 12.435}, "sites": [["Mo", "2c", "1/3", "2/3", 0.25], ["S", "4f", "1/3", "2/3", 0.6249]], "relaxed_in": "r²SCAN+rVV10", "starting_structure": "a measured one from the Crystallography Open Database"}, "ground_state": {"method": "r²SCAN+rVV10", "program": "our DFT code", "energy_above_hull_meV_per_atom": 0, "magnetic_order": "none"}, "notes_on_the_results": {"notes": ["VASP then relaxed the perfect cell and seven of the defect's structures in HSE06, on the same lattice but without dispersion forces. The perfect cell's atoms moved by up to 0.02 Å, which gained 0.19 eV, and the defect's structures were given the same moves beforehand. The valence-band top is the perfect cell's highest level, moved by HSE06's own step from its k-point to the true top. The gap of 1.33 eV is HSE06's by our DFT code on r²SCAN's structure, less the 0.14 eV by which relaxing narrowed it in the crystal's own cell. The step from the perfect cell's highest filled level to the valence-band top is 0.36 eV, by two HSE06 runs in our DFT code: the relaxed perfect supercell at its one k-point, and the crystal's own cell on a k-mesh, with its atoms given that part of the supercell's moves which keeps the crystal's symmetry. Having only one k-point shifts that level, usually downwards through the exact exchange, and counting the step from it cancels that error.", "With r²SCAN+rVV10, VASP also relaxed the states that are stable or nearly so in a larger supercell, of 114 atoms whose images lie 13.8 Å apart, and corrected them likewise. That changed their energies by +0.46 eV at +3, +0.25 eV at +2, +0.19 eV at +1, −0.02 eV at 0 and −0.02 eV at −1. Left free in that cell, the defect and its images dragged whole layers along, by 0.2 Å at a charge of +2 and 0.2 Å at a charge of +1, as one defect in a large crystal couldn't. So those changes are from a second relaxation, with the mean position of each layer's distant atoms held in its plane, which ended 0.03 and 0.10 eV higher. In a large crystal the layers' shear near the defect might regain part of that. In the first supercell the layers slid too, at a charge of +2 and +1, so the change there includes undoing that, and any structure that is described for such a charge has that slide. HSE06 wasn't run in that cell, and its energies at those charges are given the same changes. A still larger cell might move a level by up to as much again, either way.", "At so high a charge as +3, a cell of twice the volume isn't known to be more accurate than the first, so what rests on its change there is less sure.", "As the Fermi level rises through the gap, the defect's charge goes from +2 to +1, then −1. (+2/+1) lies 0.41 eV above the valence-band top and 0.92 eV below the conduction-band bottom. (+1/−1) lies 0.53 eV above the valence-band top and 0.80 eV below the conduction-band bottom. It takes more than one electron at once (negative U), and there the charge 0 lies 0.28 eV higher.", "At a charge of −1, it has 1 S at 2.04 Å and 3 Mo at 2.40 to 2.47 Å, and one S atom has moved 1.6 Å away from it. At a charge of +1, it has 6 S at 2.40 to 2.73 Å. At a charge of +2, with one unpaired electron and 69% of the atoms' spin on one As and two Mo, it has 6 S at 2.44 to 2.62 Å.", "The defect's own relaxation in HSE06 gained 0.01 eV at +3, 0.01 eV at +2, 0.01 eV at +1, 0.01 eV at 0, 0.02 eV at −1, 0.02 eV at −2 and 0.02 eV at −3.", "No figures are given for its capture of an electron at a charge of +2, since one of its two states has another structure in the larger supercell, but the atoms' relaxation between them was calculated only in the smaller one.", "At a charge of +1 at least one starting structure didn't settle, or rearranged the whole cell, and is left out.", "In r²SCAN another spin lay about as low at a charge of +1. The hybrid wasn't run with that spin, so such a charge may be more stable than it seems here.", "The remaining notes are on the crystal's structure and ground state.", "At its size, the gap in r²SCAN+rVV10 is typically 20 to 40% too narrow, by our tests, and can be under half the real one."]}, "run_times": {"this_property": ["Our DFT code, r²SCAN single point, 2 runs (6 atoms): 4 s (98 k-points) and 9 s (432 k-points) on 4 vCPUs (Intel Xeon).", "Our DFT code, r²SCAN single point with band energies, 4 runs (6 atoms): from 7 s (98 k-points, bands at 8 k-points) to 11 s (98 k-points, bands at 79 k-points) on 4 vCPUs (Intel Xeon), summing to 34 s.", "Our DFT code, HSE06 single point with band energies (6 atoms, 243 k-points, bands at 4 k-points): 47 s on 16 vCPUs (Intel Xeon).", "Our DFT code, r²SCAN DFPT Γ-point phonons, permittivity and Born charges with their ground state (6 atoms, 243 k-points, further k-points of its own for the field's response): 12 s on 16 vCPUs (Intel Xeon).", "pydefect, finite-size charge corrections, 48 runs: 2 to 4 s each on 4 vCPUs (AMD EPYC), summing to 2.0 min.", "Our DFT code, HSE06 single point of the perfect supercell for the step to the valence-band top (54 atoms, 1 k-point): 14 s on 16 vCPUs (Intel Xeon).", "Our DFT code, HSE06 single point with band edges, on the relaxed atoms, for the step to the valence-band top (6 atoms, 162 k-points): 8 s on 16 vCPUs (Intel Xeon).", "Our DFT code, HSE06 single point with band edges for the step to the valence-band top (6 atoms, 162 k-points): 7 s on 16 vCPUs (Intel Xeon).", "Its runs, timed or not, include those on the perfect crystal, and the semilocal search for the defect's structures."]}}